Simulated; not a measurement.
{"formula": "Sc2FeSi2", "space_group": "Immm", "property": "relaxed structure and formation energy", "method": {"name": "r²SCAN", "program": "dft", "known_error": "On magnetic metals in our tests, it missed measured formation enthalpies by 0.08 eV per atom and volumes by 2% on average. Its competing phases and elements may have used any of our builds. Put on one zero, their energies agreed within 0.13 meV per atom in nine of ten, but about one magnetic run in fifty ended in another state."}, "notes": ["A learned potential took the relaxation's first steps, and DFT finished it. No distortion of lower symmetry was looked for, except any that an order of spins or orbitals brings, so the crystal may be unstable against one.", "The hull is built from a list of measured and predicted phases of these elements, in the same method. Most of those were relaxed by a learned potential and then loosely by DFT, which in a few left the potential's cell as it was.", "In our tests the cohesive energies of 22 transition metals missed by 0.4 eV per atom on average, and a compound carries its elements' errors in proportion.", "The states at the Fermi level are averaged over about 0.1 eV.", "The formation energy is relative to hcp Sc (ferromagnetic in r²SCAN, unlike the real metal; the moments lower that metal by about 40 meV per Sc atom), ferromagnetic bcc Fe and diamond Si.", "r²SCAN puts the magnetic metals Cr, Fe and Co too low in energy beside many of their compounds, so one that has been made can seem unstable, most of all where that element is among its competing phases. In our tests, the formation energies of CoSb, Co₂P, Zr₂Co, HfCo₂, FeGe, FeSi and Cr₃Si lay about 0.1 to 0.2 eV per atom above measured ones, but those of Pt's alloys with Cr or Fe (CrPt₃, FePt, FePt₃ and Fe₃Pt) lay about as far below.", "r²SCAN can give a metal moments that are too large, or that the real one lacks, and can choose the wrong order."], "values": {"formation_energy_eV_per_atom": -0.672, "energy_above_hull_meV_per_atom": 50, "cohesive_energy_eV_per_atom": 5.08, "band_gap_eV": 0.0, "states_at_fermi_level_per_eV_per_atom": 0.47, "unenhanced_sommerfeld_coefficient_mJ_per_K2_per_mol_of_atoms": 1.1, "density_g_per_cm3": 4.11, "volume_Å3_per_atom": 16.31, "magnetic_order": "antiferromagnetic", "kind_of_order_is_decided_in_this_method": true, "net_moment_μB_per_formula_unit": 0.0, "dimensions_of_bonding": 3, "is_polar": false, "nearest_neighbours_Å": {"Fe–Si": 2.33, "Sc–Si": 2.8}, "neighbours": {"Sc": "6 Si (2 at 2.80 and 4 at 2.84 Å), 4 Fe (2 at 3.02 and 2 at 3.16 Å) and 5 Sc (4 at 3.30 and 1 at 3.31 Å)", "Fe": "4 Si at 2.33 Å and 8 Sc (4 at 3.02 and 4 at 3.16 Å) [icosahedron]", "Si": "2 Fe at 2.33 Å, 2 Si at 2.48 and 2.57 Å and 6 Sc (2 at 2.80 and 4 at 2.84 Å)"}, "shortest_distances_of_other_pairs_Å": {"Fe–Fe": 3.9}, "lowest_mixture_of_other_formulas": [{"formula": "Sc3FeSi3", "space_group": "C2/m", "share_of_atoms": 0.7, "formation_energy_eV_per_atom": -0.762, "structure_is_by_analogy": true}, {"formula": "ScFeSi", "space_group": "Pnma", "share_of_atoms": 0.3, "formation_energy_eV_per_atom": -0.607, "structure_is_from": "the Materials Project"}], "energy_above_that_mixture_meV_per_atom": 44}, "structure": {"cell": {"a": 3.896, "b": 5.055, "c": 8.283}, "sites": [["Sc", "4i", 0, 0, 0.3], ["Fe", "2b", 0, 0.5, 0.5], ["Si", "4g", 0, 0.2546, 0]], "relaxed_in": "r²SCAN", "before_relaxation": {"source": "a calculated one from the Alexandria database", "space_group": "Immm", "cell": {"a": 3.877, "b": 5.002, "c": 8.291}, "sites": [["Sc", "4i", 0, 0, 0.2993], ["Fe", "2b", 0, 0.5, 0.5], ["Si", "4g", 0, 0.2546, 0]]}}, "notes_on_the_results": {"notes": ["The crystal lies 50 meV per atom above another structure of this formula, one from the Materials Project in space group C2/m. That structure has a formation energy of −0.722 eV per atom and 16.5 Å³ per atom, and is listed with 10 atoms in its primitive cell. On its own mesh of k-points, that structure's gap is zero in r²SCAN. The Materials Project or the COD lists a sample in that space group."]}, "run_times": {"relaxation_and_ground_state": ["The learned potential PET-OMat, first guess at the structure, which DFT may not use (5 atoms): 15 s on 4 vCPUs (AMD EPYC).", "r²SCAN single point, 6 runs: from 5 s (5 atoms, 576 k-points, light settings) to 32 s (5 atoms, 1,080 k-points, spin-polarised) on 4 vCPUs, summing to 82 s.", "r²SCAN single point, 8 runs (10 atoms, spin-polarised): from 5 s to 21 s (both of those: 288 k-points, light settings) on 16 vCPUs, summing to 88 s.", "r²SCAN relaxation, 2 runs (spin-polarised): 13 s (5 atoms, 576 k-points, 6 steps) and 15 s (10 atoms, 240 k-points, 5 steps) on 16 vCPUs (AMD EPYC).", "r²SCAN single point with band energies (10 atoms, 540 k-points, bands at 432 k-points, spin-polarised): 27 s on 16 vCPUs (AMD EPYC).", "Together these used 45 vCPU-minutes."]}}